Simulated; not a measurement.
{"subject": "A step of wet etching: the Si–N bond of SiH₂(NH₂)–NHSiH₃, attacked in water by water, with 3 further water molecules", "context": "The cluster is a free molecule that stands for one site of hydrogen-rich nitride or polysilazane, with no lattice to hold it. The etchant is met in rinses and every aqueous bath. Clusters and etchants are crossed systematically, so this needn't be a workable etch, and one step's rate isn't a film's etch rate.", "cluster_smiles": "N[SiH2:1][NH:2][SiH3]", "etchant_smiles": "[OH2:3]", "numbered_atoms": "1 is the centre, 2 leaves it, and 3 or an atom like it attacks. Protons on N, O, S and halogens are free to move, so the names are of the starting forms.", "total_charge": 0, "method": {"search": "A learned potential (OrbMol-v2), with a correction for the solvent that we fitted to DFT, searched at random for the complexes, intermediates and saddles, with protons passing directly or by way of the other molecules. It kept only paths on which the named etchant breaks the named bond, though a water may bind the centre too, and which leave the cluster's other bonds whole. So an attack by another of the molecules, on another bond or on a capping group may be faster. Most of that search ran on a quicker network that we taught to copy the potential, which then refined the lowest. All structures are closed shells, so no path by way of radicals, or of the solid's own electrons and holes, was searched.", "structures_and_vibrations": "B3LYP-D4 in PySCF, in a C-PCM continuum of water with SMD's radii (but at least 2 Å for metals), then converged the lowest candidates, followed each saddle downhill to both its ends by relaxations in short steps, and gave the vibrations, by differences of its forces. Its basis is def2-SVP on H to F, and def2-TZVP on heavier atoms without the main groups' f functions, with diffuse functions on N, chalcogens and halogens. Every structure, vibration and energy here is from DFT or beyond. ", "energies": "Final energies are single points by PySCF, in the def2-TZVPD basis with density fitting, in SMD's continuum of water at 25 °C, with SMD18's radii for Br and I and at least 2 Å for each metal. Elements past Kr have def2's scalar-relativistic core potentials, and there is no other relativity, no spin–orbit coupling and no counterpoise correction. The second continuum is C-PCM, with 1.2 times the van der Waals radii (1.32 Å for H, and at least 2.4 Å for metals) and no surface tensions. The values in a vacuum are on the same structures. There most ions with two or more negative charges don't bind their last electrons, which only the basis holds in. CCSD(T) is a composite estimate of its basis limit in a vacuum, with ωB97M-V's solvation energy added: Hartree–Fock in quadruple zeta, MP2's correlation extrapolated from triple and quadruple zeta (both by PySCF), and Psi4's DLPNO-CCSD(T) less its local MP2 in triple zeta, with its normal cut-offs, but for a tight one on pairs and looser ones on triples. The bases are jun-cc-pV(n+d)Z for H, B to F and Al to Cl, cc-pwCVnZ for the d block, and aug-cc-pwCVnZ less its highest diffuse shell for the heavier p block, with core potentials from Cu on. The d block's outer cores and the heavier p block's d shells are correlated, and other cores are frozen. On 14 small reactions of ours, the local approximation was 0.014 eV (0.6% of their mean size) from canonical CCSD(T) on average, and at most 0.04 eV (3%), and bound every complex a little too weakly. ωB97M-V was repeated in def2-QZVPPD, as a check of the basis. Psi4 repeated ωB97M-V as a second code, with PCMSolver's IEF-PCM on the same spheres, in the median of five tilings. It began from PySCF's orbitals in a small basis, and took from PySCF SMD's surface tensions and any core potentials' integrals.", "charges_and_bond_orders": "Charges, Wiberg's bond orders (both in intrinsic atomic orbitals) and frontier levels are ωB97M-V's in SMD. Atoms are numbered by their lines in that point's own structure, and angles are in degrees.", "free_energies": "A free energy adds to each method's energy the zero-point and thermal terms of a rigid rotor and harmonic oscillator, with Grimme's free-rotor entropy for soft modes, at 1 mol/L. Each state is the lowest arrangement that was found for it, with no symmetry number or entropy of conformers, so values are for one bond. Changes of conformer and of hydrogen bonds, the moves of protons away from an intermediate's centre or within the reactants' and products' complexes, and a metal's uptake of water are all taken to be fast.", "barriers_and_rates": "The barrier is the largest rise in free energy along the path, from the separate reactants, their complex, or any intermediate that is reached before that rise's top. B3LYP-D4, with estimated thermal terms, judges which minima off the path are so reached. But where such a minimum seemed deep enough to raise the barrier, and its way in lay within about 30 kJ/mol of that top, ωB97M-V at 25 °C settles it for all methods. Every method's barrier is along the path that is lowest by ωB97M-V, which needn't be its own lowest. Rates are Eyring's, with no tunnelling or recrossing. The continuum is that of pure water at 25 °C at every temperature, which is a rough stand-in for a hot or concentrated bath, and its own entropy is counted in the energy. Bringing molecules together costs a gas's entropy here, so a barrier from the separate reactants probably grows too fast with temperature, by roughly 15 kJ/mol in 100 K, and these rates give no reliable activation energy."}, "known_errors": "These calculations missed their check against measurements, in every method. On 31 measured rates of molecules in water, ωB97M-V's barriers are 13 kJ/mol (17%) off on average, which is over a hundredfold in rate. It orders 49 of 53 clearly different pairs of molecules' rates rightly, but its differences are about as far off as the measured ones are large. Against 19 etch rates of Si, Ge and their compounds, each taken as one site's barrier, it's 27 kJ/mol (30%) off, and orders only 16 of 21 clear pairs rightly, so it doesn't predict selectivities. Its 22 activation energies are 30 kJ/mol (51%) too low on average. No molecule tested an oxidation, fluoride's attack on Si, or any bond of Si or Ge but Si–O, and nothing tested HfO₂, ZrO₂, a low-k film or any III–V compound but AlN. For Si–N bonds, ωB97M-V's barriers are 38 kJ/mol (40%) too low on average against six etch rates of silicon nitride, and they wrongly make it faster than silica in dilute HF. In our own tests, three new searches in place of the one, with an earlier and less thorough way of following them up, moved 102 barriers by 4 kJ/mol (6%) on average, 13 of them by over 10, and by at most 26. Converging and vibrating the structures again in a triple-zeta basis on every atom moved 21 smaller cases' barriers by 1.2 kJ/mol (1.4%) on average, and by at most 4. The forces leave out the grid's response. Adding it, on a finer grid, moved 34 structures' free energies by 0.3 kJ/mol on average (0.4% of a typical barrier), and by at most 3.", "separate_reactants": {"about": "The zero of every level is the cluster alone at 1 mol/L, and the etchant together with its waters at 13.8 mol/L, which is pure water's 55.3 shared among such clusters, each in the continuum.", "cluster": {"centre": "Si2", "centre's_charge": 1.26, "centre's_neighbours": [{"atoms": "Si2–N3", "group": "NH(Si), which leaves", "length_ang": 1.726, "bond_order": 0.8, "charge": -1.2, "hydrogen_bonds_accepted": 0}, {"atoms": "Si2–N1", "group": "NH₂", "length_ang": 1.717, "bond_order": 0.84, "charge": -1.05, "hydrogen_bonds_accepted": 0, "angle_from_the_leaving_atom": 109}, {"atoms": "Si2–H7", "group": "H", "length_ang": 1.489, "bond_order": 0.87, "charge": -0.21, "angle_from_the_leaving_atom": 105}, {"atoms": "Si2–H8", "group": "H", "length_ang": 1.487, "bond_order": 0.88, "charge": -0.21, "angle_from_the_leaving_atom": 114}], "highest_filled_eV": -9.531, "lowest_empty_eV": 1.018}, "etchant_with_its_waters": {"molecules": "4 H₂O", "highest_filled_eV": -11.552}}, "mechanism": "associative: the centre takes a new group, and the bond breaks afterwards", "lowest_path_found": [{"point": "the reactants' complex", "molecules": "Si₂H₈N₂ + 4 H₂O", "free_energy_at_25_C_kJ_per_mol": {"ωB97M-V": 15.5, "PBE0-D3(BJ)": 11.1, "r²SCAN-D4": 11.2, "LC-ωPBE-D3(BJ)": 14.2, "CCSD(T)": 18.1, "ωB97M-V in C-PCM": 22.3}, "energy_without_thermal_terms_by_ωB97M-V_kJ_per_mol": -33.1, "centre": "Si2", "centre's_charge": 1.25, "centre's_neighbours": [{"atoms": "Si2–N3", "group": "NH(Si), which leaves", "length_ang": 1.72, "bond_order": 0.82, "charge": -1.18, "hydrogen_bonds_accepted": 0}, {"atoms": "Si2–N1", "group": "NH₂", "length_ang": 1.74, "bond_order": 0.79, "charge": -1.02, "hydrogen_bonds_accepted": 1, "angle_from_the_leaving_atom": 110}, {"atoms": "Si2–H11", "group": "H", "length_ang": 1.484, "bond_order": 0.89, "charge": -0.19, "angle_from_the_leaving_atom": 112}, {"atoms": "Si2–H12", "group": "H", "length_ang": 1.485, "bond_order": 0.89, "charge": -0.19, "angle_from_the_leaving_atom": 106}]}, {"point": "saddle 1", "what": "Between the two ends of its descents, Si2–O8 forms.", "unstable_mode_per_cm": "75i", "that_mode_mostly_changes": ["Si2–O8"], "free_energy_at_25_C_kJ_per_mol": {"ωB97M-V": 82.6, "PBE0-D3(BJ)": 74.3, "r²SCAN-D4": 69.5, "LC-ωPBE-D3(BJ)": 78.9, "CCSD(T)": 89.8, "ωB97M-V in C-PCM": 84.2}, "energy_without_thermal_terms_by_ωB97M-V_kJ_per_mol": 32.5, "centre": "Si2", "centre's_charge": 1.24, "centre's_neighbours": [{"atoms": "Si2–N3", "group": "NH(Si), which leaves", "length_ang": 1.701, "bond_order": 0.88, "charge": -1.17, "hydrogen_bonds_accepted": 0}, {"atoms": "Si2–N1", "group": "NH₃", "length_ang": 1.843, "bond_order": 0.6, "charge": -0.8, "hydrogen_bonds_accepted": 0, "angle_from_the_leaving_atom": 113}, {"atoms": "Si2–O8", "group": "OH", "length_ang": 2.781, "bond_order": 0.09, "charge": -0.94, "hydrogen_bonds_accepted": 2, "angle_from_the_leaving_atom": 75}, {"atoms": "Si2–H11", "group": "H", "length_ang": 1.469, "bond_order": 0.91, "charge": -0.16, "angle_from_the_leaving_atom": 119}, {"atoms": "Si2–H12", "group": "H", "length_ang": 1.482, "bond_order": 0.89, "charge": -0.18, "angle_from_the_leaving_atom": 106}]}, {"point": "intermediate 1", "what": "an adduct", "molecules": "Si₂H₁₀N₂O + 3 H₂O", "free_energy_at_25_C_kJ_per_mol": {"ωB97M-V": -12.5, "PBE0-D3(BJ)": -14.0, "r²SCAN-D4": -16.3, "LC-ωPBE-D3(BJ)": -15.5, "CCSD(T)": -9.5, "ωB97M-V in C-PCM": -8.0}, "energy_without_thermal_terms_by_ωB97M-V_kJ_per_mol": -69.8, "centre": "Si2", "centre's_charge": 1.26, "centre's_neighbours": [{"atoms": "Si2–N3", "group": "NH(Si), which leaves", "length_ang": 1.755, "bond_order": 0.74, "charge": -1.17, "hydrogen_bonds_accepted": 1}, {"atoms": "Si2–N1", "group": "NH₃", "length_ang": 2.109, "bond_order": 0.37, "charge": -0.77, "hydrogen_bonds_accepted": 0, "angle_from_the_leaving_atom": 88}, {"atoms": "Si2–O7", "group": "OH", "length_ang": 1.759, "bond_order": 0.56, "charge": -0.89, "hydrogen_bonds_accepted": 1, "angle_from_the_leaving_atom": 95}, {"atoms": "Si2–H11", "group": "H", "length_ang": 1.482, "bond_order": 0.86, "charge": -0.22, "angle_from_the_leaving_atom": 119}, {"atoms": "Si2–H12", "group": "H", "length_ang": 1.487, "bond_order": 0.86, "charge": -0.22, "angle_from_the_leaving_atom": 120}]}, {"point": "saddle 2", "what": "Between the two ends of its descents, H13 moves from O6 to N3.", "unstable_mode_per_cm": "852i", "that_mode_mostly_changes": ["O6–H13", "N3–H13"], "free_energy_at_25_C_kJ_per_mol": {"ωB97M-V": 29.0, "PBE0-D3(BJ)": 17.2, "r²SCAN-D4": 9.7, "LC-ωPBE-D3(BJ)": 20.9, "CCSD(T)": 34.1, "ωB97M-V in C-PCM": 34.2}, "energy_without_thermal_terms_by_ωB97M-V_kJ_per_mol": -19.6, "centre": "Si2", "centre's_charge": 1.28, "centre's_neighbours": [{"atoms": "Si2–N3", "group": "NH₂(Si), which leaves", "length_ang": 1.929, "bond_order": 0.51, "charge": -1.03, "hydrogen_bonds_accepted": 0}, {"atoms": "Si2–N1", "group": "NH₃", "length_ang": 2.042, "bond_order": 0.4, "charge": -0.76, "hydrogen_bonds_accepted": 0, "angle_from_the_leaving_atom": 177}, {"atoms": "Si2–O8", "group": "OH", "length_ang": 1.659, "bond_order": 0.75, "charge": -0.94, "hydrogen_bonds_accepted": 0, "angle_from_the_leaving_atom": 96}, {"atoms": "Si2–H11", "group": "H", "length_ang": 1.486, "bond_order": 0.85, "charge": -0.22, "angle_from_the_leaving_atom": 93}, {"atoms": "Si2–H12", "group": "H", "length_ang": 1.485, "bond_order": 0.85, "charge": -0.22, "angle_from_the_leaving_atom": 91}], "other_changing_bonds": [{"atoms": "N3–H13", "length_ang": 1.224, "bond_order": 0.5}, {"atoms": "O6–H13", "length_ang": 1.304, "bond_order": 0.35}]}, {"point": "intermediate 2", "what": "an adduct", "molecules": "Si₂H₁₁N₂O⁺ + OH⁻ + 2 H₂O", "free_energy_at_25_C_kJ_per_mol": {"ωB97M-V": 23.9, "PBE0-D3(BJ)": 15.5, "r²SCAN-D4": 7.9, "LC-ωPBE-D3(BJ)": 17.8, "CCSD(T)": 30.4, "ωB97M-V in C-PCM": 27.8}, "energy_without_thermal_terms_by_ωB97M-V_kJ_per_mol": -31.3, "centre": "Si2", "centre's_charge": 1.28, "centre's_neighbours": [{"atoms": "Si2–N3", "group": "NH₂(Si), which leaves", "length_ang": 2.019, "bond_order": 0.43, "charge": -0.95, "hydrogen_bonds_accepted": 0}, {"atoms": "Si2–N1", "group": "NH₃", "length_ang": 2.0, "bond_order": 0.42, "charge": -0.76, "hydrogen_bonds_accepted": 0, "angle_from_the_leaving_atom": 176}, {"atoms": "Si2–O8", "group": "OH", "length_ang": 1.637, "bond_order": 0.81, "charge": -0.97, "hydrogen_bonds_accepted": 0, "angle_from_the_leaving_atom": 94}, {"atoms": "Si2–H11", "group": "H", "length_ang": 1.482, "bond_order": 0.85, "charge": -0.22, "angle_from_the_leaving_atom": 89}, {"atoms": "Si2–H12", "group": "H", "length_ang": 1.484, "bond_order": 0.85, "charge": -0.22, "angle_from_the_leaving_atom": 89}]}, {"point": "saddle 3", "what": "Between the two ends of its descents, H21 moves from O7 to O8.", "unstable_mode_per_cm": "725i", "that_mode_mostly_changes": ["O8–H21", "O7–H21"], "free_energy_at_25_C_kJ_per_mol": {"ωB97M-V": 21.0, "PBE0-D3(BJ)": 13.6, "r²SCAN-D4": 4.6, "LC-ωPBE-D3(BJ)": 16.1, "CCSD(T)": 27.8, "ωB97M-V in C-PCM": 24.7}, "energy_without_thermal_terms_by_ωB97M-V_kJ_per_mol": -29.5, "note": "By ωB97M-V, with the thermal terms, it lies under a neighbouring minimum, and so is no barrier from that side.", "centre": "Si2", "centre's_charge": 1.27, "centre's_neighbours": [{"atoms": "Si2–N3", "group": "NH₂(Si), which leaves", "length_ang": 2.097, "bond_order": 0.36, "charge": -0.94, "hydrogen_bonds_accepted": 0}, {"atoms": "Si2–N1", "group": "NH₃", "length_ang": 1.976, "bond_order": 0.46, "charge": -0.77, "hydrogen_bonds_accepted": 0, "angle_from_the_leaving_atom": 175}, {"atoms": "Si2–O7", "group": "OH", "length_ang": 1.618, "bond_order": 0.86, "charge": -1.03, "hydrogen_bonds_accepted": 0, "angle_from_the_leaving_atom": 89}, {"atoms": "Si2–H11", "group": "H", "length_ang": 1.484, "bond_order": 0.85, "charge": -0.22, "angle_from_the_leaving_atom": 87}, {"atoms": "Si2–H12", "group": "H", "length_ang": 1.485, "bond_order": 0.84, "charge": -0.23, "angle_from_the_leaving_atom": 87}], "other_changing_bonds": [{"atoms": "O7–H21", "length_ang": 1.179, "bond_order": 0.45}, {"atoms": "O8–H21", "length_ang": 1.243, "bond_order": 0.4}]}, {"point": "intermediate 3", "what": "an adduct", "molecules": "Si₂H₁₀N₂O + 3 H₂O", "free_energy_at_25_C_kJ_per_mol": {"ωB97M-V": 1.1, "PBE0-D3(BJ)": -1.6, "r²SCAN-D4": -8.3, "LC-ωPBE-D3(BJ)": -4.6, "CCSD(T)": 3.3, "ωB97M-V in C-PCM": 14.6}, "energy_without_thermal_terms_by_ωB97M-V_kJ_per_mol": -50.6, "centre": "Si2", "centre's_charge": 1.26, "centre's_neighbours": [{"atoms": "Si2–N3", "group": "NH₂(Si), which leaves", "length_ang": 2.106, "bond_order": 0.36, "charge": -0.94, "hydrogen_bonds_accepted": 0}, {"atoms": "Si2–N1", "group": "NH₃", "length_ang": 2.008, "bond_order": 0.42, "charge": -0.76, "hydrogen_bonds_accepted": 0, "angle_from_the_leaving_atom": 173}, {"atoms": "Si2–O7", "group": "O", "length_ang": 1.607, "bond_order": 0.9, "charge": -1.04, "hydrogen_bonds_accepted": 3, "angle_from_the_leaving_atom": 92}, {"atoms": "Si2–H11", "group": "H", "length_ang": 1.484, "bond_order": 0.85, "charge": -0.22, "angle_from_the_leaving_atom": 87}, {"atoms": "Si2–H12", "group": "H", "length_ang": 1.485, "bond_order": 0.85, "charge": -0.22, "angle_from_the_leaving_atom": 87}], "imaginary_modes_counted_as_real_per_cm": ["61i"]}, {"point": "held point 1", "what": "No lower saddle was found for this part, in which Si2–N3 breaks. In its place this is the structure relaxed with Si2–N3 held apart, from which DFT falls to the bonded side when it's let go.", "force_left_on_that_bond_eV_per_ang": 0.07, "free_energy_at_25_C_kJ_per_mol": {"ωB97M-V": 9.5, "PBE0-D3(BJ)": 6.7, "r²SCAN-D4": 0.4, "LC-ωPBE-D3(BJ)": 8.7, "CCSD(T)": 13.0, "ωB97M-V in C-PCM": 13.5}, "energy_without_thermal_terms_by_ωB97M-V_kJ_per_mol": -34.4, "centre": "Si2", "centre's_charge": 1.3, "centre's_neighbours": [{"atoms": "Si2–N3", "group": "NH₂(Si), which leaves", "length_ang": 3.418, "bond_order": 0.03, "charge": -1.04, "hydrogen_bonds_accepted": 0}, {"atoms": "Si2–N1", "group": "NH₃", "length_ang": 1.871, "bond_order": 0.55, "charge": -0.79, "hydrogen_bonds_accepted": 0, "angle_from_the_leaving_atom": 171}, {"atoms": "Si2–O8", "group": "O", "length_ang": 1.581, "bond_order": 1.03, "charge": -1.07, "hydrogen_bonds_accepted": 2, "angle_from_the_leaving_atom": 81}, {"atoms": "Si2–H11", "group": "H", "length_ang": 1.483, "bond_order": 0.85, "charge": -0.21, "angle_from_the_leaving_atom": 73}, {"atoms": "Si2–H12", "group": "H", "length_ang": 1.482, "bond_order": 0.88, "charge": -0.2, "angle_from_the_leaving_atom": 76}]}, {"point": "the products' complex", "molecules": "SiH₇NO₂ + SiH₅N + 2 H₂O", "free_energy_at_25_C_kJ_per_mol": {"ωB97M-V": -35.1, "PBE0-D3(BJ)": -35.3, "r²SCAN-D4": -41.7, "LC-ωPBE-D3(BJ)": -34.9, "CCSD(T)": -33.4, "ωB97M-V in C-PCM": -30.0}, "energy_without_thermal_terms_by_ωB97M-V_kJ_per_mol": -92.9, "centre": "Si2", "centre's_charge": 1.34, "centre's_neighbours": [{"atoms": "Si2–N3", "group": "NH₂(Si), which leaves", "length_ang": 4.05, "bond_order": 0, "charge": -1.0, "hydrogen_bonds_accepted": 1}, {"atoms": "Si2–N1", "group": "NH₃", "length_ang": 2.162, "bond_order": 0.34, "charge": -0.77, "hydrogen_bonds_accepted": 0}, {"atoms": "Si2–O7", "group": "OH", "length_ang": 1.737, "bond_order": 0.6, "charge": -0.91, "hydrogen_bonds_accepted": 1}, {"atoms": "Si2–O8", "group": "OH", "length_ang": 1.672, "bond_order": 0.71, "charge": -0.9, "hydrogen_bonds_accepted": 1}, {"atoms": "Si2–H11", "group": "H", "length_ang": 1.481, "bond_order": 0.85, "charge": -0.23}, {"atoms": "Si2–H12", "group": "H", "length_ang": 1.485, "bond_order": 0.85, "charge": -0.23}]}], "barrier": {"at_25_C_kJ_per_mol": {"ωB97M-V": 82.6, "PBE0-D3(BJ)": 74.3, "r²SCAN-D4": 69.5, "LC-ωPBE-D3(BJ)": 78.9, "CCSD(T)": 89.8, "ωB97M-V in C-PCM": 84.2}, "range_over_the_methods_kJ_per_mol": 20.3, "that_range_as_percent_of_ωB97M-V's_barrier": 25, "by_ωB97M-V_it_runs": "from the separate reactants to saddle 1", "its_parts_by_ωB97M-V_kJ_per_mol": {"energy_in_a_vacuum": 40.4, "the_continuum": -7.8, "zero_point_energy": 5.6, "thermal_enthalpy": -2.4, "minus_T_times_entropy": 46.9}, "the_same_rise_by_the_structures'_B3LYP-D4_kJ_per_mol": 74.3, "the_same_rise_in_repeats_kJ_per_mol": {"ωB97M-V/def2-QZVPPD": 86.5, "ωB97M-V by Psi4": 82.3}}, "rates": [{"celsius": 25, "barrier_by_ωB97M-V_kJ_per_mol": 82.6, "log10_of_the_rate_per_second_in_pure_water": {"ωB97M-V": -1.7, "PBE0-D3(BJ)": -0.2, "r²SCAN-D4": 0.6, "LC-ωPBE-D3(BJ)": -1.0, "CCSD(T)": -2.9, "ωB97M-V in C-PCM": -2.0}}, {"celsius": 80, "barrier_by_ωB97M-V_kJ_per_mol": 91.9, "log10_of_the_rate_per_second_in_pure_water": {"ωB97M-V": -0.7, "PBE0-D3(BJ)": 0.5, "r²SCAN-D4": 1.2, "LC-ωPBE-D3(BJ)": -0.2, "CCSD(T)": -1.8, "ωB97M-V in C-PCM": -1.0}}, {"celsius": 160, "barrier_by_ωB97M-V_kJ_per_mol": 105.7, "log10_of_the_rate_per_second_in_pure_water": {"ωB97M-V": 0.2, "PBE0-D3(BJ)": 1.2, "r²SCAN-D4": 1.8, "LC-ωPBE-D3(BJ)": 0.7, "CCSD(T)": -0.7, "ωB97M-V in C-PCM": 0.0}}], "net_reaction": {"about": "That bond's reaction with the neutral reagent, between separate molecules in the continuum with no explicit water, each at 1 mol/L but for water, which is pure. Against eight measured equilibria, ωB97M-V's net reactions are 28 kJ/mol (109%) too favourable for the four in which HF replaces a borate's OH, and 6 (47%) off on average for the rest.", "smiles": "N[SiH2]N[SiH3] + O >> N[SiH2]O + N[SiH3]", "free_energy_at_25_C_kJ_per_mol": {"ωB97M-V": -39.9, "PBE0-D3(BJ)": -36.3, "r²SCAN-D4": -41.1, "LC-ωPBE-D3(BJ)": -36.1, "CCSD(T)": -37.4, "ωB97M-V in C-PCM": -43.4}, "energy_without_thermal_terms_by_ωB97M-V_kJ_per_mol": -24.2}, "other_saddles_or_held_points": {"about": "These are the structures' own B3LYP-D4 energies, with no thermal terms, above the reactants' complex. None is on the paths above.", "list": [{"between": ["intermediate 3", "intermediate 1"], "is_a_saddle": true, "energy_kJ_per_mol": 26.9, "changing_bonds_ang": ["N–H 1.20", "O–H 1.33"]}, {"between": ["an adduct", "an adduct"], "is_a_saddle": true, "energy_kJ_per_mol": 68.5, "changing_bonds_ang": ["N–H 1.42", "O–H 1.13"]}, {"between": ["intermediate 1", "an adduct"], "is_a_saddle": true, "energy_kJ_per_mol": 72.6, "changing_bonds_ang": ["N–H 1.52", "O–H 1.19", "O–H 1.23", "O–H 1.08"]}, {"between": ["the reactants' complex", "an adduct"], "is_a_saddle": true, "energy_kJ_per_mol": 73.1, "changing_bonds_ang": ["Si–O 1.86", "O–H 1.21", "O–H 1.44", "O–H 1.06", "O–H 1.22"]}]}, "starts_in_the_search": 9640, "series": ["Si–NHSiH₃, with NH₂ or H on the centre, in which what changes is the number of H groups on the centre", "SiH₂(NH₂)–NHSiH₃ with each etchant"], "structures_ang": {"the separate cluster": ["N -1.496 0.924 0.616", "Si -0.442 -0.297 1.202", "N 0.944 -0.371 0.175", "Si 0.992 -0.243 -1.549", "H -1.202 1.899 0.581", "H -2.500 0.853 0.778", "H 0.100 -0.113 2.577", "H -1.268 -1.534 1.195", "H 1.845 -0.466 0.645", "H 2.218 -0.917 -2.048", "H -0.207 -0.897 -2.131", "H 1.016 1.162 -2.040"], "the reactants' complex": ["N -0.017 2.630 -0.166", "Si -0.692 1.812 1.214", "N -0.943 0.148 0.860", "Si -2.396 -0.778 0.742", "O 1.897 0.848 -1.311", "O 2.543 -0.918 0.765", "O 0.636 -2.661 -0.192", "O 0.262 -1.063 -2.388", "H -0.633 2.765 -0.970", "H 0.470 3.509 0.022", "H 0.311 2.018 2.288", "H -2.010 2.337 1.651", "H -0.093 -0.369 0.622", "H -2.605 -1.313 -0.630", "H -3.530 0.111 1.089", "H -2.391 -1.940 1.669", "H 2.191 0.297 -0.549", "H 1.265 1.502 -0.913", "H 2.244 -0.595 1.628", "H 1.884 -1.608 0.506", "H 0.457 -2.172 -1.034", "H 0.964 -3.531 -0.464", "H -0.642 -0.713 -2.382", "H 0.828 -0.316 -2.056"], "saddle 1": ["N -1.441 -0.641 -0.705", "Si -0.124 0.099 -1.761", "N 0.843 1.228 -0.934", "Si 0.782 2.958 -0.895", "O -1.460 0.733 1.757", "O -0.474 -3.263 -0.070", "O 1.045 -0.084 2.312", "O 1.229 -1.406 0.146", "H -2.364 -0.598 -1.152", "H -1.250 -1.642 -0.472", "H 0.529 -1.014 -2.463", "H -0.934 0.881 -2.725", "H 1.475 0.772 -0.270", "H 2.102 3.548 -1.237", "H -0.226 3.404 -1.885", "H 0.402 3.462 0.450", "H -2.075 0.370 2.411", "H -0.554 0.444 2.058", "H 0.307 -2.592 0.063", "H 1.121 -0.698 3.056", "H 1.180 -0.656 1.458", "H -0.712 -3.567 0.818", "H -1.520 -0.132 0.213", "H 2.120 -1.606 -0.173"], "intermediate 1": ["N 1.542 -0.565 -2.439", "Si 1.096 0.619 -0.751", "N -0.596 0.474 -1.190", "Si -1.900 1.351 -0.451", "O 0.024 0.484 3.028", "O -1.120 -2.295 -0.140", "O 0.803 1.559 0.706", "O -0.041 -2.188 2.430", "H 1.260 -0.140 -3.329", "H 2.555 -0.710 -2.495", "H 1.732 -0.490 0.000", "H 1.953 1.631 -1.424", "H -0.954 -1.397 -0.494", "H -1.686 2.822 -0.405", "H -2.181 0.891 0.930", "H -3.107 1.093 -1.280", "H 0.288 0.926 2.176", "H -0.890 0.767 3.182", "H -0.730 -2.272 0.764", "H 0.882 -2.486 2.437", "H 0.771 2.521 0.607", "H 0.002 -1.225 2.663", "H 1.114 -1.495 -2.402", "H -0.817 0.124 -2.123"], "saddle 2": ["N 3.114 -0.076 -0.855", "Si 1.304 -0.395 0.034", "N -0.370 -0.673 0.953", "Si -1.251 -2.184 0.681", "O -0.079 3.309 0.835", "O -1.850 1.335 0.548", "O -1.977 0.531 -1.926", "O 0.647 -0.077 -1.456", "H 3.204 0.876 -1.227", "H 3.285 -0.716 -1.637", "H 1.794 -1.766 0.327", "H 1.670 0.703 0.964", "H -1.106 0.289 0.782", "H -2.634 -2.056 1.199", "H -1.287 -2.447 -0.775", "H -0.570 -3.303 1.374", "H -0.762 2.580 0.751", "H 0.737 2.846 1.077", "H -2.601 1.324 1.158", "H -0.325 0.051 -1.583", "H -2.589 -0.215 -2.006", "H -2.091 0.875 -0.984", "H 3.881 -0.208 -0.188", "H -0.145 -0.602 1.954"], "intermediate 2": ["N -1.374 -2.158 -2.149", "Si -0.874 -0.813 -0.757", "N -0.496 0.555 0.679", "Si -1.921 1.196 1.544", "O 1.342 2.575 -0.519", "O 2.591 0.333 -0.144", "O 1.831 -0.509 2.192", "O 0.673 -0.872 -1.289", "H -0.861 -3.040 -2.040", "H -1.180 -1.823 -3.099", "H -1.360 -1.746 0.287", "H -1.865 0.118 -1.351", "H 0.028 1.343 0.248", "H -2.816 0.060 1.851", "H -2.585 2.162 0.644", "H -1.481 1.860 2.791", "H 1.943 1.766 -0.390", "H -2.373 -2.389 -2.115", "H 3.451 0.133 -0.539", "H 1.462 -0.378 -0.826", "H 1.618 3.210 0.156", "H 1.830 -1.477 2.183", "H 0.183 0.130 1.341", "H 2.239 -0.235 1.303"], "saddle 3": ["N -1.645 0.828 0.399", "Si -0.188 0.705 -0.929", "N 1.287 0.731 -2.420", "Si 2.958 0.658 -1.786", "O -2.739 -1.975 0.940", "O -0.365 0.571 3.155", "O 0.548 -0.568 -0.253", "O -0.234 -1.675 1.753", "H -2.282 1.603 0.188", "H -2.212 -0.034 0.439", "H -1.181 0.550 -2.022", "H 0.225 2.097 -0.617", "H 1.127 1.566 -2.995", "H 3.001 1.423 -0.522", "H 3.876 1.278 -2.771", "H 3.314 -0.759 -1.585", "H -1.791 -1.985 1.265", "H -2.740 -2.533 0.148", "H -0.287 -0.337 2.737", "H 0.355 -2.409 1.978", "H 0.182 -1.118 0.723", "H -1.021 0.471 3.859", "H -1.287 0.976 1.357", "H 1.099 -0.066 -3.041"], "intermediate 3": ["N -0.424 -0.330 -2.641", "Si -0.586 0.631 -0.886", "N -0.935 1.785 0.841", "Si -1.402 0.821 2.273", "O 2.368 -1.625 -1.416", "O -0.342 -2.728 0.736", "O 0.439 -0.331 -0.107", "O 2.363 0.729 1.381", "H 0.532 -0.304 -3.012", "H -1.034 0.069 -3.363", "H -0.140 1.885 -1.544", "H -2.047 0.369 -0.901", "H -1.646 2.486 0.601", "H -0.171 0.337 2.923", "H -2.175 1.673 3.208", "H -2.246 -0.298 1.806", "H 3.032 -1.838 -0.745", "H 3.093 0.876 0.763", "H -0.076 -1.811 0.433", "H 1.632 0.333 0.820", "H 1.648 -1.139 -0.918", "H -1.129 -2.588 1.281", "H -0.675 -1.321 -2.555", "H -0.076 2.318 1.023"], "held point 1": ["N 0.826 -1.337 2.383", "Si 0.758 -0.972 0.550", "N 0.388 -0.779 -2.842", "Si -1.293 -0.412 -2.867", "O 2.011 1.704 -1.778", "O -1.132 0.372 3.542", "O -0.808 2.175 1.513", "O 0.953 0.588 0.381", "H 0.658 -2.327 2.605", "H 1.734 -1.092 2.798", "H -0.574 -1.537 0.228", "H 1.836 -1.846 0.030", "H 0.762 -1.465 -3.497", "H -1.581 0.511 -1.743", "H -2.065 -1.670 -2.701", "H -1.794 0.240 -4.114", "H 1.607 1.299 -0.956", "H 1.419 2.433 -2.014", "H -2.022 -0.009 3.515", "H -0.143 1.594 1.026", "H -1.566 2.253 0.914", "H -1.125 1.067 2.834", "H 0.098 -0.776 2.892", "H 1.052 -0.015 -2.696"], "the products' complex": ["N 1.984 -1.176 -0.739", "Si 1.671 0.074 0.996", "N -1.307 -1.856 -0.957", "Si -1.814 -0.885 -2.316", "O 0.097 3.455 1.861", "O -1.942 1.689 0.986", "O 1.567 1.163 2.346", "O 0.028 -0.201 0.849", "H 1.638 -2.134 -0.636", "H 1.578 -0.800 -1.602", "H 2.318 1.091 0.136", "H 2.469 -0.987 1.662", "H -0.732 -2.670 -1.188", "H -2.541 0.290 -1.779", "H -0.588 -0.449 -3.027", "H -2.698 -1.589 -3.283", "H 0.684 2.688 2.063", "H -0.708 3.014 1.516", "H -1.235 0.997 0.937", "H -0.343 -0.837 0.178", "H 1.213 0.780 3.163", "H -2.272 1.765 0.078", "H 2.993 -1.246 -0.901", "H -2.059 -2.174 -0.341"]}, "run_times": ["search by a learned potential (OrbMol-v2) plus a model of solvation (24 atoms): 461 s on 32 vCPUs (AMD EPYC).", "convergence of saddles, with the descents to their ends, by B3LYP-D4 in C-PCM water, in PySCF, 10 runs (24 atoms): 265 to 442 s each on 8 vCPUs (AMD EPYC, Intel Xeon).", "relaxation of the lowest candidates by B3LYP-D4 in C-PCM water, in PySCF, 6 runs (24 atoms): 26 to 319 s each on 8 vCPUs (AMD EPYC, Intel Xeon).", "vibrations by B3LYP-D4 in C-PCM water, in PySCF, 9 runs (24 atoms): 351 to 596 s each on 16 vCPUs (AMD EPYC, Intel Xeon).", "def2-TZVPD single points in PySCF, in four functionals in SMD water, and in ωB97M-V also in C-PCM and a vacuum, 18 runs (3 to 24 atoms): 18 to 691 s each on 4 vCPUs (AMD EPYC, Intel Xeon).", "search by a learned potential (OrbMol-v2) plus a model of solvation, 2 runs (12 atoms): 89 to 287 s each on 16 vCPUs (AMD EPYC).", "relaxation of the lowest candidates by B3LYP-D4 in C-PCM water, in PySCF, 5 runs (3 to 12 atoms): 17 to 159 s each on 4 vCPUs (AMD EPYC).", "vibrations by B3LYP-D4 in C-PCM water, in PySCF, 5 runs (3 to 12 atoms): 7 to 235 s each on 4 vCPUs (AMD EPYC, Intel Xeon).", "search by a learned potential (OrbMol-v2) plus a model of solvation, 3 runs (3 to 8 atoms): 10 to 176 s each on 4 vCPUs (AMD EPYC).", "ωB97M-V/def2-QZVPPD single point in SMD water, in PySCF, 9 runs (24 atoms): 241 to 336 s each on 8 vCPUs (AMD EPYC, Intel Xeon).", "ωB97M-V/def2-QZVPPD single point in SMD water, in PySCF, 2 runs (12 atoms): 51 to 78 s each on 4 vCPUs (Intel Xeon)."]}